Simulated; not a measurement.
{"material": "amorphous Si₆₆Ba₂₀La₈Al₆ oxynitride with 17% N", "family": "silicate glasses and oxynitrides", "design": {"base": "Si", "second": "La", "second_percent": 8, "third": "Ba", "third_percent": 20, "fourth": "Al", "fourth_percent": 6, "nitrogen": 17}, "nominal_atomic_percent": {"Al": 2.31, "Ba": 7.71, "La": 3.08, "N": 10.45, "O": 51.01, "Si": 25.44}, "method": "One cell of this glass, which learned potentials quenched from the melt and DFT then relaxed. One cell's values scatter about the glass's. Springs kept the hot anions from pairing. So fast a quench leaves more disorder than a real glass has, and the composition may really crystallise or unmix. VASP then calculated the cells in r²SCAN+rVV10 at one k-point, without spin. A cell counts as relaxed if no force is over 0.15 eV/Å. A learned potential proposes how the ions follow a strain or a field, and directions in which it slides are pinned. That can leave one cell's modulus a fifth too high. The moduli are Voigt's averages, an upper bound. Neighbours are counted within 1.32 times the cation's usual distance to its three nearest anions, and their means are over the cations. The mean bond length averages each kind of bond's median. The formation energy is from the elements' crystals and molecules, whose runs had their own cutoff and k-meshes, with no correction. The electrons' responses are plain r²SCAN's. The spectrum is of independent electrons on a finer mesh, with the empty bands raised by HSE06's shift. Tauc's line is fitted where α is 30,000 to 200,000 per cm, and no gap is given where it ends well below the cells' lowest transitions. The index is at 633 nm, from ε∞ in a finite field, with that spectrum's dispersion.", "check_against_measurements": {"summary": "Against measurements on dense films and bulk glasses of oxides and oxynitrides, this method's mean error, and its root-mean-square error in a change, were: density 1% low and 5% (45 cases); Young's modulus 18% low and 21% (29 cases); index 1% high and 3% (34 cases); dielectric constant κ 3% low and 37% (76 cases); Tauc gap 13% low and 23% (31 cases, and 1 with no value). Over amorphous materials of all sorts, they were 1% high and 2% for 50 bond lengths, and 1% high and 13% for 53 coordination numbers. No formation energy or thermal conductivity was compared.", "properties": {"density": {"bar": "met", "least_change_taken_as_resolved": "12%"}, "Young's modulus": {"bar": "missed, with an error in a change of 21% (23% among films), against a bar of 11% and 64% for predicting no change", "least_change_taken_as_resolved": "26%"}, "refractive index": {"bar": "missed, with an error in a change of 4.1% among films, against a bar of 3.5% and 19% for predicting no change", "least_change_taken_as_resolved": "7%"}, "dielectric constant κ": {"bar": "missed, with an error in a change of 37% (45% among films), against a bar of 15% and 90% for predicting no change", "least_change_taken_as_resolved": "45%"}, "Tauc gap": {"bar": "missed, with an error in a change of 23%, against a bar of 9% and 39% for predicting no change", "least_change_taken_as_resolved": "26%"}, "mean bond length": {"bar": "missed, with an error in a change of 2.7% among films, against a bar of 2% and 22% for predicting no change", "least_change_taken_as_resolved": "4%"}, "mean coordination number": {"bar": "missed, with an error in a change of 13% (15% among films), against a bar of 10% and 69% for predicting no change", "least_change_taken_as_resolved": "17%"}}}, "atoms_in_the_cell": {"Al": 2, "Ba": 8, "La": 3, "N": 11, "O": 51, "Si": 26}, "density_g_per_cm3": 3.618, "youngs_modulus_gpa": 66.057, "mean_coordination": 5.026, "mean_bond_length_angstrom": 2.144, "formation_energy_ev_per_atom": -2.782, "static_dielectric_constant": 9.043, "refractive_index": 1.698, "tauc_gap_ev": 5.689, "bulk_modulus_gpa": 56.46, "shear_modulus_gpa": 25.309, "electronic_dielectric_constant": 2.832, "hse06_gap_between_levels_at_gamma_ev": 4.33, "failures": [], "structure_from_the_learned_potential": {"cubic_cell_side_angstrom": 11.512, "positions_angstrom": {"Al": [[1.263, 1.43, 10.35], [4.53, 7.198, 5.698]], "Ba": [[9.824, 11.273, 5.127], [8.791, 0.855, 0.834], [2.109, 0.12, 4.361], [9.967, 4.133, 3.57], [2.949, 4.313, 4.288], [0.667, 4.22, 11.474], [4.124, 1.289, 0.894], [9.573, 7.417, 11.107]], "La": [[6.168, 10.86, 3.952], [3.569, 2.942, 8.345], [1.226, 9.771, 10.619]], "N": [[7.695, 11.074, 9.384], [1.129, 9.024, 4.462], [8.644, 9.286, 8.035], [2.51, 6.127, 0.457], [7.748, 5.695, 1.106], [1.374, 0.322, 8.875], [3.592, 0.292, 7.015], [10.091, 0.207, 7.908], [1.245, 7.739, 7.085], [7.436, 6.494, 3.864], [6.793, 3.569, 4.474]], "O": [[3.983, 7.414, 7.33], [0.502, 3.805, 4.995], [4.727, 3.282, 6.374], [0.865, 0.627, 0.37], [11.343, 2.167, 9.613], [6.923, 8.692, 11.238], [8.207, 7.424, 6.188], [4.477, 7.681, 10.818], [5.679, 4.287, 0.046], [4.051, 5.299, 9.821], [10.888, 4.518, 7.306], [6.09, 4.022, 8.96], [7.04, 10.61, 1.717], [3.168, 7.064, 4.587], [1.929, 2.06, 2.384], [2.743, 9.559, 8.514], [5.549, 4.927, 2.625], [7.419, 3.075, 6.964], [3.993, 10.585, 2.933], [1.166, 10.487, 6.594], [6.518, 6.391, 9.976], [10.29, 10.065, 10.192], [6.189, 10.522, 7.106], [7.938, 2.252, 9.421], [6.02, 8.759, 8.88], [2.71, 8.343, 2.265], [10.9, 2.573, 1.53], [6.026, 1.159, 5.876], [3.273, 10.095, 0.416], [7.965, 1.212, 3.551], [6.319, 1.148, 11.142], [5.311, 8.684, 1.799], [9.89, 6.383, 2.483], [10.788, 5.447, 9.915], [0.586, 8.093, 0.589], [5.627, 1.163, 8.546], [5.79, 8.31, 5.175], [2.313, 7.286, 9.492], [2.586, 2.526, 10.49], [0.226, 2.026, 6.916], [7.959, 9.381, 4.427], [2.021, 3.953, 7.131], [1.267, 6.608, 2.865], [10.516, 8.867, 6.187], [11.392, 0.397, 2.952], [9.929, 6.92, 8.034], [8.646, 4.712, 8.625], [5.243, 5.647, 5.23], [7.235, 3.092, 1.836], [5.401, 1.581, 3.14], [8.075, 8.234, 1.905]], "Si": [[3.861, 9.477, 1.771], [2.303, 10.952, 7.723], [11.38, 1.161, 8.282], [8.321, 6.646, 2.357], [9.385, 10.623, 8.933], [6.83, 9.085, 1.312], [6.866, 1.011, 9.674], [1.678, 7.21, 1.375], [7.605, 3.525, 8.488], [7.367, 7.941, 4.889], [6.189, 2.841, 5.929], [0.536, 3.624, 6.589], [9.375, 8.096, 7.082], [0.69, 8.9, 6.089], [6.601, 4.582, 1.366], [5.946, 7.899, 10.224], [3.28, 6.577, 10.583], [1.982, 7.805, 3.808], [7.071, 9.861, 8.327], [6.822, 2.331, 3.247], [5.251, 0.354, 7.138], [2.588, 7.922, 7.97], [6.285, 5.225, 4.091], [0.511, 1.43, 1.876], [5.641, 5.038, 10.131], [10.151, 5.362, 8.467]]}}, "structure_relaxed_by_dft": {"cubic_cell_side_angstrom": 11.449, "positions_angstrom": {"Al": [[1.247, 1.442, 10.278], [4.509, 7.159, 5.693]], "Ba": [[9.823, 11.161, 5.016], [8.754, 0.856, 0.815], [2.115, 0.192, 4.384], [9.863, 4.095, 3.611], [2.922, 4.317, 4.215], [0.615, 4.194, 0.026], [4.068, 1.281, 0.893], [9.498, 7.38, 10.931]], "La": [[6.139, 10.794, 3.969], [3.567, 3.041, 8.33], [1.224, 9.718, 10.615]], "N": [[7.639, 11.025, 9.333], [1.076, 9.001, 4.425], [8.571, 9.185, 8.049], [2.511, 6.042, 0.499], [7.722, 5.689, 1.053], [1.358, 0.3, 8.841], [3.564, 0.258, 6.945], [10.022, 0.169, 7.835], [1.232, 7.667, 7.029], [7.411, 6.47, 3.805], [6.766, 3.556, 4.429]], "O": [[3.964, 7.324, 7.335], [0.515, 3.7, 4.911], [4.694, 3.281, 6.324], [0.871, 0.658, 0.379], [11.244, 2.15, 9.545], [6.865, 8.686, 11.175], [8.131, 7.356, 6.166], [4.427, 7.64, 10.794], [5.668, 4.251, 0.01], [4.029, 5.28, 9.756], [10.792, 4.458, 7.182], [6.067, 4.027, 8.874], [6.997, 10.575, 1.731], [3.141, 7.056, 4.599], [1.913, 2.098, 2.389], [2.719, 9.483, 8.489], [5.53, 4.907, 2.575], [7.408, 3.072, 6.911], [3.959, 10.505, 2.987], [1.149, 10.42, 6.568], [6.486, 6.396, 9.898], [10.242, 10.016, 10.156], [6.173, 10.482, 7.036], [7.898, 2.248, 9.391], [5.907, 8.758, 8.832], [2.688, 8.28, 2.268], [10.798, 2.549, 1.567], [5.989, 1.17, 5.832], [3.271, 10.043, 0.447], [7.958, 1.213, 3.537], [6.259, 1.161, 11.103], [5.303, 8.622, 1.836], [9.883, 6.313, 2.452], [10.822, 5.405, 9.815], [0.578, 8.011, 0.589], [5.578, 1.181, 8.499], [5.755, 8.278, 5.149], [2.259, 7.23, 9.471], [2.556, 2.554, 10.424], [0.253, 1.97, 6.855], [7.939, 9.318, 4.395], [1.993, 3.959, 7.074], [1.254, 6.542, 2.889], [10.433, 8.81, 6.16], [11.364, 0.365, 2.943], [9.902, 6.868, 7.979], [8.626, 4.695, 8.609], [5.231, 5.631, 5.189], [7.231, 3.08, 1.805], [5.381, 1.57, 3.108], [8.089, 8.209, 1.866]], "Si": [[3.848, 9.411, 1.806], [2.289, 10.879, 7.692], [11.302, 1.124, 8.227], [8.321, 6.619, 2.309], [9.32, 10.555, 8.895], [6.812, 9.047, 1.319], [6.809, 1.02, 9.636], [1.666, 7.134, 1.395], [7.585, 3.511, 8.44], [7.325, 7.885, 4.849], [6.163, 2.847, 5.883], [0.536, 3.564, 6.51], [9.299, 8.037, 7.051], [0.671, 8.844, 6.057], [6.59, 4.559, 1.326], [5.881, 7.89, 10.172], [3.241, 6.526, 10.553], [1.947, 7.772, 3.812], [7.009, 9.81, 8.286], [6.805, 2.316, 3.211], [5.214, 0.366, 7.093], [2.557, 7.852, 7.945], [6.263, 5.205, 4.043], [0.508, 1.433, 1.885], [5.625, 5.035, 10.053], [10.137, 5.309, 8.388]]}}, "run_times": ["melt and quench on the learned potential PET-MAD-S 1.6 (with VASP's single points, to correct its pressure), 6 runs (99 to 101 atoms): 7,396 to 8,156 s each on 4 vCPUs (AMD EPYC).", "r²SCAN+rVV10 relaxation in VASP, 6 runs (99 to 101 atoms): 236 to 868 s each on 16 vCPUs (AMD EPYC, Intel Xeon).", "r²SCAN response to a field in VASP, 4 runs (99 to 101 atoms): 1,182 to 3,063 s each on 16 vCPUs (AMD EPYC, Intel Xeon).", "r²SCAN+rVV10 force constants in VASP, 4 runs (99 to 101 atoms): 620 to 757 s each on 16 vCPUs (AMD EPYC, Intel Xeon).", "r²SCAN+rVV10 elastic constants in VASP, 6 runs (99 to 101 atoms): 890 to 1,211 s each on 16 vCPUs (AMD EPYC, Intel Xeon).", "HSE06 levels in VASP, 4 runs (99 to 101 atoms): 187 to 277 s each on 16 vCPUs (AMD EPYC).", "r²SCAN optical spectrum in VASP, 4 runs (99 to 101 atoms): 623 to 961 s each on 16 vCPUs (AMD EPYC, Intel Xeon)."]}